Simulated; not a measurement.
{"formula": "C12H8N2O6S", "space_group": "Pmn2_1", "property": "refractive index and optical absorption", "method": {"name": "r²SCAN+rVV10 by independent particles, moved to HSE06's gap, without excitons, local fields, phonons or spin–orbit coupling", "program": "dft", "known_error": "In our tests on three crystals of molecules or rare-gas atoms the refractive index was 6 to 9% too high, partly because their relaxed cells are denser than the measured ones."}, "notes": ["The onsets rest on HSE06's gap, which is too narrow in such crystals, and leave out excitons, which lower a real edge and so take back much of that error, or reverse it. In our two tests, that gap lay 0.3 and 0.4 eV above the measured edge of absorption.", "Coordinates of k are in the reciprocal axes of the conventional cell.", "The remaining notes are on the crystal's structure and ground state.", "In a crystal of molecules, the gap in r²SCAN+rVV10 was typically 35 to 45% narrower than by G₀W₀ in our tests."], "structure": {"cell": {"a": 19.771, "b": 5.859, "c": 5.19}, "sites": [["C", "4b", 0.071, 0.21, 0], ["C", "4b", 0.0959, 0.4245, 0.0667], ["C", "4b", 0.0993, 0.0822, 0.8029], ["C", "4b", 0.1504, 0.5137, 0.9309], ["C", "4b", 0.1534, 0.177, 0.6713], ["C", "4b", 0.1793, 0.3911, 0.7307], ["H", "4b", 0.0729, 0.5209, 0.2217], ["H", "4b", 0.0796, 0.9166, 0.7502], ["H", "4b", 0.1705, 0.679, -0.0171], ["H", "4b", 0.2212, 0.4601, 0.622], ["O", "2a", 0, 0.2035, 0.4199], ["O", "2a", 0, 0.8555, 0.1385], ["O", "4b", 0.1606, 0.8571, 0.4137], ["O", "4b", 0.2264, 0.1419, 0.3269], ["N", "4b", 0.1824, 0.0493, 0.4564], ["S", "2a", 0, 0.1005, 0.1673]], "relaxed_in": "r²SCAN+rVV10", "starting_structure": "a measured one from the Crystallography Open Database"}, "values": {"refractive_index_at_long_wavelengths": 1.83, "electronic_permittivity": 3.35, "refractive_index_at_589_nm": 1.89, "refractive_index_at_589_nm_by_polarisation": {"along a": 1.88, "along b": 1.94, "along c": 1.86}, "birefringence_at_long_wavelengths": 0.086, "birefringence_at_589_nm": 0.085, "abbe_number": 17, "onset_of_direct_absorption_at_1_per_μm_eV": 3.96, "onset_above_band_gap_eV": 0.04, "onset_of_direct_absorption_at_10_per_μm_eV": 4.12, "direct_absorption_at_589_nm_per_μm": 0, "efficiency_of_an_ideal_solar_cell_0.5_μm_thick_by_direct_absorption_percent": 0.0}, "ground_state": {"method": "r²SCAN+rVV10", "program": "dft", "energy_above_hull_meV_per_atom": 472, "magnetic_order": "none"}, "notes_on_the_results": {"notes": ["Every transition is moved up by 0.86 eV, which makes the least direct gap 3.94 eV, as in HSE06. That is also its band gap, to within 0.02 eV.", "The transition across r²SCAN+rVV10's least direct gap, at the zone-boundary point k = (0, 0.5, 0.5), is weak: its Kane energy 2|p|²/m is 0.05 eV, as a mean over polarisations (0.14 along a, 0.00 along b and 0.00 along c). Several states lie at each end, and the Kane energy is summed over those at one end. The first transition at that point whose mean Kane energy is 1 eV or more lies 0.23 eV higher.", "Some polarisation reaches 1 per μm at 3.94 eV, and at 4.03 eV all of them do, a spread of 0.08 eV. By axis, it is first reached at 3.94 eV along a, 4.01 eV along b and 4.03 eV along c.", "Up to 11 eV, the mean ε₂, smoothed by 0.1 eV, has peaks of 4.1 at 4.4 eV, 5.7 at 5.5 eV, 2.8 at 6.1 eV and 2.6 at 6.8 eV.", "The remaining notes are on the crystal's structure and ground state.", "Its volume ends 7% smaller than in the measured structure from which it began. The calculation leaves out thermal and zero-point expansion."]}, "run_times": {"this_property": ["HSE06 single point with band energies (58 atoms, 12 k-points, bands at 7 k-points): 2.2 min on 16 vCPUs (Intel Xeon).", "r²SCAN+rVV10 single point with independent-particle optics (58 atoms, 32 k-points, 16-point k-mesh for the optics, 251 bands, k·p interpolation between the k-points): 30 s on 16 vCPUs (AMD EPYC).", "r²SCAN+rVV10 single point with independent-particle optics (58 atoms, 32 k-points, 1 k-point for the optics, 82 empty bands): 70 s on 16 vCPUs (Intel Xeon).", "Together these used 61 vCPU-minutes."]}}